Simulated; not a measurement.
{"material": "amorphous Sn₅₆Si₃₀Al₁₄ oxide", "nominal_atomic_percent": {"Al": 4.78, "O": 65.87, "Si": 10.24, "Sn": 19.11}, "how_its_cells_were_made": "The learned potential PET-MAD-S 1.6 cooled 6 melts of about 99 atoms (starting temperature 3600 to 4200 K) at 79 to 93 K/ps, with its pressure corrected to DFT's, to 45% of their starting temperature, and then to 300 K in a few ps. VASP, in r²SCAN+rVV10 without spin, then relaxed each glass's atoms and volume at 0 K. Springs kept the hot anions from pairing. So fast a quench leaves more disorder than a real glass has, and the composition may really crystallise or unmix.", "cell": "Number 6 of 6. One cell's values scatter about the glass's.", "atoms_in_the_cell": {"Al": 4, "O": 64, "Si": 10, "Sn": 19}, "structure": {"method": "A learned potential's quench, last relaxed in r²SCAN+rVV10 by our DFT code.", "cubic_cell_side_angstrom": 10.669, "positions_angstrom": {"Al": [[1.91, 5.94, 2.46], [3.2, 6.41, 7.48], [4.95, 7.48, 3.13], [4.2, 2.72, 7.49]], "O": [[1.8, 8.75, 5.69], [4.34, 2.63, 5.5], [6.03, 0.89, 1.36], [1.49, 2.93, 4.85], [8.11, 8.03, 3.08], [9.2, 1.99, 6.17], [4.18, 5.27, 6.52], [10.1, 10.39, 9.93], [6.95, 1.14, 7.08], [10.35, 4.26, 6.86], [0.28, 1.66, 8.39], [2.17, 3.83, 10.14], [8.24, 1.39, 0.08], [10.05, 4.43, 3.46], [1.25, 0.43, 6.52], [1.23, 1.6, 0.3], [4.45, 5.1, 0.3], [8.88, 3.39, 9.15], [4.05, 7.88, 7.35], [7.56, 9.35, 0.59], [0.47, 6.95, 3.05], [4.48, 2.98, 2.28], [6.08, 0.71, 4.16], [5.11, 7.63, 4.85], [4.89, 4.8, 4.04], [8.08, 6.64, 9.99], [6.17, 10.51, 9.22], [2.79, 6.25, 9.18], [8.71, 5.97, 1.6], [7.46, 2.91, 2.31], [1.66, 4.06, 2.17], [1.6, 6.24, 6.75], [10.4, 8.16, 8.01], [3.39, 10.61, 4.83], [6.51, 7.01, 6.75], [6.02, 6.34, 2.2], [4.97, 3.43, 8.92], [5.95, 5.85, 8.85], [5.63, 9.02, 2.49], [9.9, 6.74, 5.46], [3.45, 6.98, 2.35], [0.04, 1.91, 2.63], [6.79, 4.32, 0.2], [2.59, 1.35, 2.64], [4.35, 1.02, 7.7], [2.55, 3.38, 7.25], [8.3, 10.17, 5.22], [1.79, 6.25, 0.69], [3.73, 0.9, 0.15], [9.02, 10.52, 7.66], [8.41, 5.76, 7.74], [1.03, 10.07, 1.68], [5.75, 9.65, 6.62], [7.49, 8.38, 8.42], [2.33, 5.71, 4.23], [3.47, 9.02, 0.47], [2.03, 9.71, 8.91], [6.66, 3.84, 6.62], [7.49, 5.27, 4.19], [10.07, 3.58, 0.85], [5.6, 7.87, 0.01], [0.79, 10.6, 4.12], [0.13, 5.49, 9.43], [8.4, 0.44, 2.51]], "Si": [[0.1, 3.5, 2.41], [1.66, 5.33, 10.01], [1.06, 0.65, 2.71], [7.54, 1.44, 1.59], [1.89, 10.29, 5.24], [7.26, 6.79, 8.43], [8.32, 0.6, 6.37], [5.3, 8.13, 6.4], [5.71, 0.23, 7.66], [5.53, 4.61, 9.82]], "Sn": [[9.16, 6.23, 3.58], [3.79, 7.03, 0.31], [3.05, 4.14, 5.22], [8.81, 4.86, 10.56], [0.8, 2.52, 6.67], [2.06, 10.4, 0.04], [6.05, 5.39, 5.57], [6.07, 4.32, 2.41], [7.35, 7.46, 1.15], [4.31, 1.41, 3.86], [2.93, 2.66, 0.94], [1.12, 7.13, 4.95], [5.31, 9.97, 0.46], [0.33, 10.05, 8.05], [10.37, 6.28, 7.52], [10.09, 1.9, 10.16], [8.48, 3.64, 7.19], [7.28, 9.9, 3.54], [8.18, 9.9, 9.47]]}}, "density": {"method": "The volume that VASP's r²SCAN+rVV10 gave after the learned potential's quench.", "known_error": "It was 4% from the measured density (root mean square) in 45 oxide glasses and dense films.", "g_per_cm3": 5.02}, "thermal_conductivity": {"method": "Calculated by the harmonic theory of Allen and Feldman, in r²SCAN+rVV10 without spin, by our plane-wave PAW DFT code. That relaxed the cell's atoms again at its volume, to 0.003 eV/Å, and found its force constants by perturbation theory, at 500 eV and Γ. They were interpolated to 4×4×4 wavevectors, with the long-ranged forces of the Born charges. A mode's diffusivity sums its couplings to the others by the heat flux, and we gave that sum's delta function a Gaussian's standard deviation of 1.3 meV, which is four spacings of the lower half of the modes. The modes have Bose–Einstein statistics, and the structure is frozen at every temperature. Anharmonicity, the long free paths of sound waves, any electrons' heat and a film's interfaces are left out.", "known_error": "It usually reads low, and it failed its check on films. For about 55 bulk oxide glasses at room temperature, it gave a median 0.8 of the measured value, and 0.65 to 1.1 for eight in ten. About a quarter of those were measured as diffusivities, which we multiplied by our own heat capacities. For 19 oxide and nitride films the median was 0.8 too, but that range was 0.5 to 1.6, and it predicted the changes between one laboratory's films no better than assuming none. In–Zn and In–Ga–Zn oxides read 0.45 to 0.75, and no oxide of Hf or Zr could be checked. Other temperatures are nearly unchecked, and the cold values can be much lower still, as Si₃N₄'s was at 100 K.", "at_300_k_w_per_m_k": 0.729, "along_x_y_and_z_at_300_k_w_per_m_k": [0.646, 0.771, 0.769], "by_temperature_w_per_m_k": {"100 K": 0.38, "150 K": 0.518, "200 K": 0.613, "250 K": 0.68, "300 K": 0.729, "400 K": 0.79, "500 K": 0.825, "600 K": 0.847}}, "dielectric_response": {"method": "Perturbation theory in r²SCAN+rVV10 by our DFT code, on a shifted 2×2×2 mesh, with the ions' part from the harmonic modes at Γ. One soft mode can dominate that part in a cell.", "known_error": "These weren't themselves checked against measurements. In 356 oxide cells both constants were a median 2% above those of a method in VASP, whose static constant erred by about 25% against measured oxides. That one was 1.6 to 1.8 times too high for five of nine films with much La or Zr, and only 0.4 to 0.6 of the four highest measured constants, those of Nb₂O₅, SrTa₂O₆, LaLuO₃ and a bismuth borate.", "electronic_dielectric_constant": 3.49, "static_dielectric_constant": 11.8, "mean_born_charges_e": {"Al": 2.93, "O": -1.9, "Si": 3.41, "Sn": 4.0}}, "run_times": ["r²SCAN+rVV10 relaxation, perturbation theory with a field and Allen–Feldman sums in our DFT code (97 atoms): 443 s on 16 vCPUs (AMD EPYC)."]}